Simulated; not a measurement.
{"formula": "EuNi2As2", "space_group": "I4/mmm", "property": "electric field gradients and quadrupole couplings", "method": {"name": "r²SCAN", "program": "our DFT code", "known_error": "In our tests on 74 crystals, none a known magnet or with a U, 83 quadrupole couplings lay typically 10% from the measured ones, but small ones can be far off, and in four salts with nearly degenerate d orbitals Fe's Mössbauer splittings were mostly 1.6 to 3 times too large."}, "notes": ["The gradients are for atoms at rest. Vzz is the tensor's principal value of largest size. A coupling is the size of eQVzz/h, for the isotope's tabulated quadrupole moment Q (Stone, IAEA, INDC(NDS)-0833, 2021).", "Spin–orbit coupling is left out, which can move the gradients at and beside Eu. In our tests it moved some heavy elements' by next to nothing, and Bi's in Bi₂Se₃ by over half.", "The gradient at Ni is less sure than the known error says. In our repeats of gradients over 0.3 × 10²¹ V/m² that passed our other checks, our DFT code's and VASP's sizes differed by over a quarter at 17 of 48 sites of Ni and 12 of 44 of Ir, against 4% of all others.", "We haven't compared a gradient at Eu with measurement, so the known error doesn't cover it.", "The gradients are those of the magnetic state, whose order, uneven filling of the orbitals or slight distortion can give a site a gradient or an asymmetry that the structure's symmetry forbids. Where it makes a site's atoms differ, the largest is given. An NQR line leaves out the hyperfine field of that order, which would split it.", "The remaining notes are on the crystal's structure and ground state.", "r²SCAN puts Eu's filled 4f levels too high, which narrows the gap of a compound of divalent Eu or closes it, and its volume can be 5% too small.", "r²SCAN can choose the wrong magnetic order in a metal."], "caution": "Some of these results are doubtful; see the notes after them.", "values": {"sites": {"Eu": {"Vzz_1e21_V_per_m2": -1.88, "asymmetry": 0.0, "isotope": "151Eu", "quadrupole_coupling_size_MHz": 41.0, "highest_NQR_line_MHz": 12.3}, "Ni": {"Vzz_1e21_V_per_m2": 1.41, "asymmetry": 0.0, "isotope": "61Ni", "quadrupole_coupling_size_MHz": 5.54, "highest_NQR_line_MHz": 2.77}, "As": {"Vzz_1e21_V_per_m2": 15.4, "asymmetry": 0.0, "Vzz_axis": "along c", "isotope": "75As", "quadrupole_coupling_size_MHz": 116, "highest_NQR_line_MHz": 57.9}}}, "structure": {"cell": {"a": 4.08, "c": 10.107}, "sites": [["Eu", "2a", 0, 0, 0], ["Ni", "4d", 0, 0.5, 0.25], ["As", "4e", 0, 0, 0.3651]], "relaxed_in": "r²SCAN", "starting_structure": "a calculated one from the Materials Project"}, "ground_state": {"method": "r²SCAN", "program": "our DFT code", "energy_above_hull_meV_per_atom": 0, "magnetic_order": "antiferromagnetic"}, "notes_on_the_results": {"notes": ["By Löwdin's projections, As's p orbital along the axis of Vzz holds 1.09 electrons, and the two across it 1.32 each on average. These counts move charge from anions to cations, so they compare only between sites with like neighbours, and to about 0.03 electron. In our tests such counts followed large changes of a gradient, but not always those of about 10%.", "At Eu and Ni, a coarser mesh of k-points may change the gradient by up to a quarter, or by 0.04 × 10²¹ V/m² where it is small."]}, "run_times": {"this_property": ["Our DFT code, r²SCAN single point with electric field gradients, 2 runs (10 atoms, spin-polarised): 1.8 min (1,152 k-points) and 2.4 min (2,312 k-points) on 16 vCPUs (Intel Xeon).", "Our DFT code, r²SCAN single point (10 atoms, 576 k-points, spin-polarised): 37 s on 16 vCPUs (AMD EPYC).", "Together these used 77 vCPU-minutes."]}}